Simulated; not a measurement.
{"material": "amorphous Al₀.₆Mg₀.₄O₀.₉₅N₀.₂₄ on 4H-SiC", "family": "amorphous insulators on GaN and silicon carbide", "design": {"channel": "4H-SiC", "host": "Al", "guest": "Mg", "share": 0.4, "nitrogen": 0.2}, "what": "one periodic stack of amorphous Al₀.₆Mg₀.₄O₀.₉₅N₀.₂₄ and 4H-SiC(0001), with two interfaces", "formula": "Al33Mg22C120H24N15O61Si120", "method": "Quenched from the melt with the learned potential PET-MAD, and partly relaxed in r²SCAN with the channel's inner planes held. The barriers use this stack's line-up, HSE06 edges for the channel, and dielectric-dependent PBE0 edges for the vibrating glass. The channel is two mirrored halves, whose backs are capped with hydrogen and face each other across a gap.", "check_against_measurements": {"summary": "Barriers for holes were compared with 18 photoemission values from three groups, mostly of simple oxides on GaN. A change of insulator within one group's values was 0.63 eV off, against 1.03 eV for predicting no change, but among the metal oxides alone it was hardly better than predicting no change. Barriers for electrons failed the same check (1.6 eV off, no better than no change), and oxynitrides, the interface's own dipole and the other properties are unchecked.", "properties": {"barrier for holes": {"bar": "missed, with an error in a change of 0.63 eV, where 0.5 was allowed and predicting no change gives 1.03", "least_change_taken_as_resolved": "0.65 eV"}}, "failed": {"barrier for electrons": "an error in a change of 1.63 eV, against a bar of 0.50 and 1.60 for predicting no change"}}, "known_limit": "Against 12 measured cases on GaN and SiC, ten of this method's conduction edges were within about 0.8 eV, as often high as low. MgO's was about 3 eV too low, and that of an oxide of Al and Ti 1.5 eV too high. So a change in the barrier for electrons between insulators was no better than predicting none.", "caveats": ["By our own rule, a cell is partly crystallised if its cations' strongest Bragg peak is over half a perfect crystal's. Glassy ones have 0.15 to 0.4 of it, and some lie between.", "The hybrid's gaps of these glasses can miss those of real films by about 2 eV either way. Silica's is 9.9 eV against a measured 8.9 (Afanas'ev and Stesmans, 2000), and MgO's barriers on GaN are 2.3 eV for holes and 0.1 for electrons, against a measured 1.2 and 2.8 (Supardan and colleagues, 2019)."], "against_photoemission": "This very pair wasn't compared. In the check's Al₂O₃ on 4H-SiC, the insulator's conduction edge over the channel's valence edge is 0.82 eV below one group's measured value, and the barrier for holes is 0.71 eV above one group's measured value. Nitrogen moves the valence edge, and this design may miss by another amount.", "quench_ps": 13.8, "partly_crystallised": false, "strongest_bragg_peak_of_the_cations": 0.364, "barriers_ev": {"electrons": -0.069, "holes": 2.212}, "r2scan_gap_at_one_k_point_ev": 2.418, "largest_force_left_ev_angstrom": 0.057, "structure_from_learned_potential": {"lattice_angstrom": [[9.228, 5.328, 0.0], [-9.228, 5.328, 0.0], [0.0, 0.0, 45.01]], "sites_fractional": [["Si", 0.9983, 0.5044, 0.6081], ["Si", 0.1659, 0.8395, 0.6074], ["Si", 0.0056, 0.0075, 0.61], ["Si", 0.1692, 0.3382, 0.6092], ["Si", 0.3348, 0.6731, 0.6088], ["Si", 0.3356, 0.1718, 0.6103], ["Si", 0.5018, 0.5059, 0.6106], ["Si", 0.6671, 0.8405, 0.6101], ["Si", 0.4982, 0.0001, 0.6076], ["Si", 0.6641, 0.3363, 0.6089], ["Si", 0.8369, 0.6718, 0.6097], ["Si", 0.8281, 0.1681, 0.6082], ["C", 0.1665, 0.6707, 0.5951], ["C", 0.3325, 0.004, 0.5944], ["C", 0.1694, 0.1721, 0.5951], ["C", 0.3353, 0.5054, 0.5958], ["C", 0.5005, 0.8348, 0.5941], ["C", 0.5001, 0.3392, 0.5956], ["C", 0.6688, 0.6718, 0.5969], ["C", 0.8358, 0.0041, 0.5959], ["C", 0.6647, 0.1703, 0.5943], ["C", 0.8318, 0.5029, 0.595], ["C", 0.9992, 0.8382, 0.595], ["C", 0.9995, 0.3364, 0.5958], ["Si", 0.1669, 0.6675, 0.5527], ["Si", 0.333, 0.0009, 0.5528], ["Si", 0.1672, 0.1675, 0.5532], ["Si", 0.334, 0.5008, 0.5532], ["Si", 0.5001, 0.8333, 0.5526], ["Si", 0.4996, 0.3342, 0.5533], ["Si", 0.6669, 0.6674, 0.5537], ["Si", 0.8338, 0.0004, 0.5533], ["Si", 0.6663, 0.1674, 0.5526], ["Si", 0.8327, 0.5002, 0.5529], ["Si", 0.9996, 0.8343, 0.5529], ["Si", 0.9998, 0.3336, 0.5531], ["C", 0.1667, 0.5, 0.539], ["C", 0.3333, 0.8333, 0.539], ["C", 0.1667, 1.0, 0.539], ["C", 0.3333, 0.3333, 0.539], ["C", 0.5, 0.6667, 0.539], ["C", 0.5, 0.1667, 0.539], ["C", 0.6667, 0.5, 0.539], ["C", 0.8333, 0.8333, 0.539], ["C", 0.6667, 1.0, 0.539], ["C", 0.8333, 0.3333, 0.539], ["C", 0.0, 0.6667, 0.539], ["C", 0.0, 0.1667, 0.539], ["Si", 0.1667, 0.5, 0.497], ["Si", 0.3333, 0.8333, 0.497], ["Si", 0.1667, 1.0, 0.497], ["Si", 0.3333, 0.3333, 0.497], ["Si", 0.5, 0.6667, 0.497], ["Si", 0.5, 0.1667, 0.497], ["Si", 0.6667, 0.5, 0.497], ["Si", 0.8333, 0.8333, 0.497], ["Si", 0.6667, 1.0, 0.497], ["Si", 0.8333, 0.3333, 0.497], ["Si", 0.0, 0.6667, 0.497], ["Si", 0.0, 0.1667, 0.497], ["C", 0.1667, 0.6667, 0.483], ["C", 0.3333, 0.0, 0.483], ["C", 0.1667, 0.1667, 0.483], ["C", 0.3333, 0.5, 0.483], ["C", 0.5, 0.8333, 0.483], ["C", 0.5, 0.3333, 0.483], ["C", 0.6667, 0.6667, 0.483], ["C", 0.8333, 0.0, 0.483], ["C", 0.6667, 0.1667, 0.483], ["C", 0.8333, 0.5, 0.483], ["C", 0.0, 0.8333, 0.483], ["C", 0.0, 0.3333, 0.483], ["Si", 0.1667, 0.6667, 0.441], ["Si", 0.3333, 0.0, 0.441], ["Si", 0.1667, 0.1667, 0.441], ["Si", 0.3333, 0.5, 0.441], ["Si", 0.5, 0.8333, 0.441], ["Si", 0.5, 0.3333, 0.441], ["Si", 0.6667, 0.6667, 0.441], ["Si", 0.8333, 0.0, 0.441], ["Si", 0.6667, 0.1667, 0.441], ["Si", 0.8333, 0.5, 0.441], ["Si", 0.0, 0.8333, 0.441], ["Si", 0.0, 0.3333, 0.441], ["C", 1.0, 0.5, 0.4272], ["C", 0.1667, 0.8333, 0.4272], ["C", 0.0, 0.0, 0.4272], ["C", 0.1667, 0.3333, 0.4272], ["C", 0.3333, 0.6667, 0.4272], ["C", 0.3333, 0.1667, 0.4272], ["C", 0.5, 0.5, 0.4272], ["C", 0.6667, 0.8333, 0.4272], ["C", 0.5, 1.0, 0.4272], ["C", 0.6667, 0.3333, 0.4272], ["C", 0.8333, 0.6667, 0.4272], ["C", 0.8333, 0.1667, 0.4272], ["Si", 1.0, 0.5, 0.3851], ["Si", 0.1667, 0.8333, 0.3851], ["Si", 0.0, 0.0, 0.3851], ["Si", 0.1667, 0.3333, 0.3851], ["Si", 0.3333, 0.6667, 0.3851], ["Si", 0.3333, 0.1667, 0.3851], ["Si", 0.5, 0.5, 0.3851], ["Si", 0.6667, 0.8333, 0.3851], ["Si", 0.5, 1.0, 0.3851], ["Si", 0.6667, 0.3333, 0.3851], ["Si", 0.8333, 0.6667, 0.3851], ["Si", 0.8333, 0.1667, 0.3851], ["C", 0.1667, 0.6667, 0.3711], ["C", 0.3333, 0.0, 0.3711], ["C", 0.1667, 0.1667, 0.3711], ["C", 0.3333, 0.5, 0.3711], ["C", 0.5, 0.8333, 0.3711], ["C", 0.5, 0.3333, 0.3711], ["C", 0.6667, 0.6667, 0.3711], ["C", 0.8333, 0.0, 0.3711], ["C", 0.6667, 0.1667, 0.3711], ["C", 0.8333, 0.5, 0.3711], ["C", 0.0, 0.8333, 0.3711], ["C", 0.0, 0.3333, 0.3711], ["H", 0.1667, 0.6667, 0.3473], ["H", 0.3333, 0.0, 0.3473], ["H", 0.1667, 0.1667, 0.3473], ["H", 0.3333, 0.5, 0.3473], ["H", 0.5, 0.8333, 0.3473], ["H", 0.5, 0.3333, 0.3473], ["H", 0.6667, 0.6667, 0.3473], ["H", 0.8333, 0.0, 0.3473], ["H", 0.6667, 0.1667, 0.3473], ["H", 0.8333, 0.5, 0.3473], ["H", 0.0, 0.8333, 0.3473], ["H", 0.0, 0.3333, 0.3473], ["Si", 0.001, 0.501, 0.998], ["Si", 0.1655, 0.8352, 0.9998], ["Si", 0.0012, 0.0022, 0.0006], ["Si", 0.1659, 0.3349, 0.0004], ["Si", 0.3321, 0.6686, 0.0008], ["Si", 0.3287, 0.1691, 0.0008], ["Si", 0.5011, 0.5019, 0.9976], ["Si", 0.666, 0.8348, 0.9993], ["Si", 0.4976, 0.0014, 0.9999], ["Si", 0.6686, 0.3369, 0.9991], ["Si", 0.8347, 0.6703, 0.0008], ["Si", 0.8349, 0.169, 0.0017], ["C", 0.1659, 0.6679, 0.0138], ["C", 0.333, 0.0027, 0.014], ["C", 0.1648, 0.1681, 0.0149], ["C", 0.3353, 0.5036, 0.0134], ["C", 0.4994, 0.8355, 0.0131], ["C", 0.4996, 0.3345, 0.0132], ["C", 0.6664, 0.669, 0.0134], ["C", 0.833, 0.0006, 0.0141], ["C", 0.6654, 0.1672, 0.0135], ["C", 0.835, 0.5026, 0.0134], ["C", 0.0007, 0.8359, 0.0144], ["C", 0.9993, 0.3354, 0.0147], ["Si", 0.1659, 0.6662, 0.0557], ["Si", 0.3335, 0.0006, 0.0559], ["Si", 0.1662, 0.1668, 0.0563], ["Si", 0.3339, 0.5007, 0.0556], ["Si", 0.4997, 0.8335, 0.0558], ["Si", 0.5002, 0.3339, 0.0554], ["Si", 0.6663, 0.6668, 0.0555], ["Si", 0.8334, 0.9999, 0.0561], ["Si", 0.6661, 0.1668, 0.0558], ["Si", 0.8338, 0.5003, 0.0555], ["Si", 0.0003, 0.8337, 0.0561], ["Si", 0.9999, 0.334, 0.056], ["C", 0.1667, 0.5, 0.0698], ["C", 0.3333, 0.8333, 0.0698], ["C", 0.1667, 1.0, 0.0698], ["C", 0.3333, 0.3333, 0.0698], ["C", 0.5, 0.6667, 0.0698], ["C", 0.5, 0.1667, 0.0698], ["C", 0.6667, 0.5, 0.0698], ["C", 0.8333, 0.8333, 0.0698], ["C", 0.6667, 1.0, 0.0698], ["C", 0.8333, 0.3333, 0.0698], ["C", 0.0, 0.6667, 0.0698], ["C", 0.0, 0.1667, 0.0698], ["Si", 0.1667, 0.5, 0.1119], ["Si", 0.3333, 0.8333, 0.1119], ["Si", 0.1667, 1.0, 0.1119], ["Si", 0.3333, 0.3333, 0.1119], ["Si", 0.5, 0.6667, 0.1119], ["Si", 0.5, 0.1667, 0.1119], ["Si", 0.6667, 0.5, 0.1119], ["Si", 0.8333, 0.8333, 0.1119], ["Si", 0.6667, 1.0, 0.1119], ["Si", 0.8333, 0.3333, 0.1119], ["Si", 0.0, 0.6667, 0.1119], ["Si", 0.0, 0.1667, 0.1119], ["C", 0.1667, 0.6667, 0.1259], ["C", 0.3333, 0.0, 0.1259], ["C", 0.1667, 0.1667, 0.1259], ["C", 0.3333, 0.5, 0.1259], ["C", 0.5, 0.8333, 0.1259], ["C", 0.5, 0.3333, 0.1259], ["C", 0.6667, 0.6667, 0.1259], ["C", 0.8333, 0.0, 0.1259], ["C", 0.6667, 0.1667, 0.1259], ["C", 0.8333, 0.5, 0.1259], ["C", 0.0, 0.8333, 0.1259], ["C", 0.0, 0.3333, 0.1259], ["Si", 0.1667, 0.6667, 0.1678], ["Si", 0.3333, 0.0, 0.1678], ["Si", 0.1667, 0.1667, 0.1678], ["Si", 0.3333, 0.5, 0.1678], ["Si", 0.5, 0.8333, 0.1678], ["Si", 0.5, 0.3333, 0.1678], ["Si", 0.6667, 0.6667, 0.1678], ["Si", 0.8333, 0.0, 0.1678], ["Si", 0.6667, 0.1667, 0.1678], ["Si", 0.8333, 0.5, 0.1678], ["Si", 0.0, 0.8333, 0.1678], ["Si", 0.0, 0.3333, 0.1678], ["C", 1.0, 0.5, 0.1817], ["C", 0.1667, 0.8333, 0.1817], ["C", 0.0, 0.0, 0.1817], ["C", 0.1667, 0.3333, 0.1817], ["C", 0.3333, 0.6667, 0.1817], ["C", 0.3333, 0.1667, 0.1817], ["C", 0.5, 0.5, 0.1817], ["C", 0.6667, 0.8333, 0.1817], ["C", 0.5, 1.0, 0.1817], ["C", 0.6667, 0.3333, 0.1817], ["C", 0.8333, 0.6667, 0.1817], ["C", 0.8333, 0.1667, 0.1817], ["Si", 1.0, 0.5, 0.2238], ["Si", 0.1667, 0.8333, 0.2238], ["Si", 0.0, 0.0, 0.2238], ["Si", 0.1667, 0.3333, 0.2238], ["Si", 0.3333, 0.6667, 0.2238], ["Si", 0.3333, 0.1667, 0.2238], ["Si", 0.5, 0.5, 0.2238], ["Si", 0.6667, 0.8333, 0.2238], ["Si", 0.5, 1.0, 0.2238], ["Si", 0.6667, 0.3333, 0.2238], ["Si", 0.8333, 0.6667, 0.2238], ["Si", 0.8333, 0.1667, 0.2238], ["C", 0.1667, 0.6667, 0.2378], ["C", 0.3333, 0.0, 0.2378], ["C", 0.1667, 0.1667, 0.2378], ["C", 0.3333, 0.5, 0.2378], ["C", 0.5, 0.8333, 0.2378], ["C", 0.5, 0.3333, 0.2378], ["C", 0.6667, 0.6667, 0.2378], ["C", 0.8333, 0.0, 0.2378], ["C", 0.6667, 0.1667, 0.2378], ["C", 0.8333, 0.5, 0.2378], ["C", 0.0, 0.8333, 0.2378], ["C", 0.0, 0.3333, 0.2378], ["H", 0.1667, 0.6667, 0.2615], ["H", 0.3333, 0.0, 0.2615], ["H", 0.1667, 0.1667, 0.2615], ["H", 0.3333, 0.5, 0.2615], ["H", 0.5, 0.8333, 0.2615], ["H", 0.5, 0.3333, 0.2615], ["H", 0.6667, 0.6667, 0.2615], ["H", 0.8333, 0.0, 0.2615], ["H", 0.6667, 0.1667, 0.2615], ["H", 0.8333, 0.5, 0.2615], ["H", 0.0, 0.8333, 0.2615], ["H", 0.0, 0.3333, 0.2615], ["O", 0.1617, 0.6975, 0.687], ["O", 0.7765, 0.8452, 0.7624], ["O", 0.1675, 0.4439, 0.7523], ["O", 0.3205, 0.6743, 0.9622], ["Al", 0.3167, 0.8324, 0.9475], ["O", 0.6558, 0.3312, 0.646], ["O", 0.4554, 0.4534, 0.8765], ["O", 0.6095, 0.0401, 0.8764], ["N", 0.8449, 0.3397, 0.7493], ["O", 0.0348, 0.647, 0.8678], ["O", 0.8314, 0.2831, 0.9095], ["Mg", 0.6146, 0.885, 0.9018], ["Al", 0.3481, 0.3421, 0.8049], ["O", 0.5173, 0.5072, 0.9621], ["Al", 0.0726, 0.0517, 0.7217], ["N", 0.2216, 0.2193, 0.7067], ["Al", 0.8361, 0.328, 0.9469], ["Mg", 0.8257, 0.3439, 0.6712], ["O", 0.5241, 0.4081, 0.711], ["Al", 0.3522, 0.5484, 0.883], ["Mg", 0.1558, 0.5101, 0.6711], ["Al", 0.6526, 0.0018, 0.6684], ["Mg", 0.5874, 0.7246, 0.7876], ["O", 0.9581, 0.8251, 0.8056], ["Al", 0.8337, 0.0047, 0.9488], ["O", 0.3025, 0.5203, 0.7014], ["O", 0.3401, 0.1715, 0.817], ["O", 0.9942, 0.5127, 0.645], ["N", 0.3212, 0.9509, 0.8554], ["O", 0.7462, 0.5875, 0.7517], ["O", 0.5915, 0.9854, 0.7544], ["O", 0.5042, 0.5134, 0.648], ["Mg", 0.176, 0.8262, 0.7204], ["O", 0.8062, 0.7229, 0.859], ["N", 0.0008, 0.0023, 0.9611], ["N", 0.3419, 0.1709, 0.6486], ["O", 0.4739, 0.5295, 0.8128], ["Al", 0.0038, 0.8323, 0.9474], ["Mg", 0.5554, 0.9026, 0.8357], ["Mg", 0.2926, 0.566, 0.8136], ["Mg", 0.9851, 0.1707, 0.666], ["Al", 0.3197, 0.6111, 0.7367], ["N", 0.9451, 0.314, 0.8564], ["O", 0.6544, 0.6923, 0.6999], ["Al", 0.462, 0.1221, 0.8322], ["N", 0.0824, 0.5447, 0.8027], ["O", 0.8135, 0.9856, 0.9106], ["O", 0.8575, 0.5384, 0.6955], ["O", 0.1716, 0.3433, 0.6458], ["Al", 0.4371, 0.0265, 0.888], ["Mg", 0.7155, 0.1626, 0.7792], ["O", 0.1182, 0.1767, 0.9084], ["O", 0.9762, 0.8121, 0.9085], ["O", 0.7802, 0.0341, 0.6987], ["O", 0.314, 0.1678, 0.9636], ["Mg", 0.0309, 0.3001, 0.8981], ["Al", 0.9979, 0.6632, 0.6676], ["Al", 0.8583, 0.2078, 0.719], ["Al", 0.7569, 0.2334, 0.8733], ["Al", 0.3826, 0.2626, 0.7306], ["Al", 0.1778, 0.4948, 0.9478], ["Al", 0.1485, 0.7065, 0.7775], ["O", 0.7239, 0.5027, 0.8998], ["O", 0.6375, 0.1687, 0.6907], ["O", 0.4759, 0.9914, 0.962], ["Al", 0.2345, 0.7617, 0.872], ["O", 0.1548, 0.8402, 0.6447], ["O", 0.2429, 0.6043, 0.8565], ["O", 0.8146, 0.1608, 0.6449], ["O", 0.0627, 0.9112, 0.6986], ["Al", 0.3409, 0.8374, 0.6687], ["O", 0.1971, 0.3402, 0.8226], ["O", 0.4945, 0.8538, 0.6928], ["N", 0.4957, 0.9939, 0.6449], ["O", 0.8515, 0.6678, 0.6464], ["O", 0.0071, 0.6896, 0.7524], ["Al", 0.5531, 0.3612, 0.8844], ["Al", 0.1832, 0.0069, 0.6674], ["Al", 0.9031, 0.7785, 0.7658], ["O", 0.9888, 0.0381, 0.846], ["O", 0.3453, 0.8504, 0.9077], ["Al", 0.0077, 0.2161, 0.8298], ["O", 0.6588, 0.8518, 0.6463], ["Mg", 0.5931, 0.6351, 0.8495], ["N", 0.1639, 0.8373, 0.9617], ["Mg", 0.3376, 0.3443, 0.6706], ["O", 0.6068, 0.2705, 0.8558], ["O", 0.4683, 0.1895, 0.9049], ["Al", 0.4985, 0.1508, 0.6637], ["O", 0.0288, 0.0228, 0.6467], ["O", 0.066, 0.9751, 0.7574], ["O", 0.6751, 0.8561, 0.963], ["O", 0.6893, 0.8322, 0.8251], ["O", 0.8459, 0.6841, 0.9638], ["N", 0.997, 0.3318, 0.6934], ["Mg", 0.6844, 0.5485, 0.6746], ["Mg", 0.2729, 0.0773, 0.774], ["Mg", 0.9248, 0.0459, 0.772], ["O", 0.3374, 0.2955, 0.7672], ["Al", 0.8543, 0.5123, 0.7358], ["O", 0.5503, 0.0611, 0.8085], ["Al", 0.5987, 0.576, 0.7304], ["O", 0.2504, 0.8923, 0.7925], ["N", 0.6778, 0.3355, 0.9609], ["Al", 0.4276, 0.8944, 0.778], ["Mg", 0.4928, 0.0228, 0.7198], ["O", 0.4341, 0.7699, 0.8036], ["N", 0.1721, 0.3363, 0.9631], ["Mg", 0.6578, 0.8621, 0.7255], ["O", 0.3316, 0.679, 0.646], ["Al", 0.1648, 0.1809, 0.946], ["Al", 0.8606, 0.8617, 0.8321], ["Mg", 0.9801, 0.9926, 0.8912], ["Mg", 0.6841, 0.5191, 0.9436], ["N", 0.2955, 0.7621, 0.7491], ["Al", 0.1428, 0.3393, 0.7181], ["O", 0.505, 0.7227, 0.8769], ["O", 0.213, 0.4921, 0.9094], ["Mg", 0.4867, 0.1789, 0.9472], ["O", 0.9844, 0.1528, 0.7353], ["N", 0.9136, 0.1964, 0.7952], ["O", 0.4017, 0.1139, 0.7418], ["O", 0.4931, 0.64, 0.749], ["N", 0.0057, 0.4844, 0.9599], ["O", 0.3337, 0.9865, 0.6885], ["Al", 0.0453, 0.5073, 0.8432], ["Mg", 0.5039, 0.6848, 0.6722], ["Al", 0.883, 0.6598, 0.8848], ["Al", 0.0037, 0.3786, 0.7758], ["Mg", 0.1602, 0.9395, 0.8262], ["O", 0.8317, 0.1631, 0.964]]}, "structure_after_r2scan": {"lattice_angstrom": [[9.228, 5.328, 0.0], [-9.228, 5.328, 0.0], [0.0, 0.0, 45.01]], "sites_fractional": [["Si", 0.9984, 0.501, 0.608], ["Si", 0.1661, 0.836, 0.6073], ["Si", 0.0059, 0.004, 0.6098], ["Si", 0.1691, 0.335, 0.6091], ["Si", 0.3346, 0.6695, 0.6085], ["Si", 0.3357, 0.1685, 0.6103], ["Si", 0.5017, 0.5025, 0.6103], ["Si", 0.6671, 0.8371, 0.6098], ["Si", 0.4983, 0.997, 0.6075], ["Si", 0.6645, 0.3337, 0.6089], ["Si", 0.8372, 0.6687, 0.6096], ["Si", 0.8284, 0.1651, 0.6081], ["C", 0.1665, 0.6678, 0.595], ["C", 0.3326, 0.0011, 0.5943], ["C", 0.1696, 0.1694, 0.5951], ["C", 0.3352, 0.5024, 0.5957], ["C", 0.5005, 0.8322, 0.5939], ["C", 0.5003, 0.3362, 0.5955], ["C", 0.6691, 0.6691, 0.5968], ["C", 0.836, 0.0013, 0.5957], ["C", 0.665, 0.1679, 0.5943], ["C", 0.8321, 0.5002, 0.595], ["C", 0.9996, 0.8353, 0.5949], ["C", 0.9995, 0.3336, 0.5957], ["Si", 0.1669, 0.667, 0.5528], ["Si", 0.333, 0.0004, 0.5528], ["Si", 0.1674, 0.1671, 0.5532], ["Si", 0.3341, 0.5003, 0.5533], ["Si", 0.5, 0.8327, 0.5527], ["Si", 0.4997, 0.3337, 0.5533], ["Si", 0.667, 0.667, 0.5537], ["Si", 0.8339, 0.9999, 0.5533], ["Si", 0.6663, 0.167, 0.5527], ["Si", 0.8326, 0.4997, 0.553], ["Si", 0.9996, 0.8339, 0.5529], ["Si", 0.9998, 0.3331, 0.5532], ["C", 0.1667, 0.5, 0.539], ["C", 0.3333, 0.8333, 0.539], ["C", 0.1667, 1.0, 0.539], ["C", 0.3333, 0.3333, 0.539], ["C", 0.5, 0.6667, 0.539], ["C", 0.5, 0.1667, 0.539], ["C", 0.6667, 0.5, 0.539], ["C", 0.8333, 0.8333, 0.539], ["C", 0.6667, 1.0, 0.539], ["C", 0.8333, 0.3333, 0.539], ["C", 0.0, 0.6667, 0.539], ["C", 0.0, 0.1667, 0.539], ["Si", 0.1667, 0.5, 0.497], ["Si", 0.3333, 0.8333, 0.497], ["Si", 0.1667, 1.0, 0.497], ["Si", 0.3333, 0.3333, 0.497], ["Si", 0.5, 0.6667, 0.497], ["Si", 0.5, 0.1667, 0.497], ["Si", 0.6667, 0.5, 0.497], ["Si", 0.8333, 0.8333, 0.497], ["Si", 0.6667, 1.0, 0.497], ["Si", 0.8333, 0.3333, 0.497], ["Si", 0.0, 0.6667, 0.497], ["Si", 0.0, 0.1667, 0.497], ["C", 0.1667, 0.6667, 0.483], ["C", 0.3333, 0.0, 0.483], ["C", 0.1667, 0.1667, 0.483], ["C", 0.3333, 0.5, 0.483], ["C", 0.5, 0.8333, 0.483], ["C", 0.5, 0.3333, 0.483], ["C", 0.6667, 0.6667, 0.483], ["C", 0.8333, 0.0, 0.483], ["C", 0.6667, 0.1667, 0.483], ["C", 0.8333, 0.5, 0.483], ["C", 0.0, 0.8333, 0.483], ["C", 0.0, 0.3333, 0.483], ["Si", 0.1667, 0.6667, 0.441], ["Si", 0.3333, 0.0, 0.441], ["Si", 0.1667, 0.1667, 0.441], ["Si", 0.3333, 0.5, 0.441], ["Si", 0.5, 0.8333, 0.441], ["Si", 0.5, 0.3333, 0.441], ["Si", 0.6667, 0.6667, 0.441], ["Si", 0.8333, 0.0, 0.441], ["Si", 0.6667, 0.1667, 0.441], ["Si", 0.8333, 0.5, 0.441], ["Si", 0.0, 0.8333, 0.441], ["Si", 0.0, 0.3333, 0.441], ["C", 1.0, 0.5, 0.4272], ["C", 0.1667, 0.8333, 0.4272], ["C", 0.0, 0.0, 0.4272], ["C", 0.1667, 0.3333, 0.4272], ["C", 0.3333, 0.6667, 0.4272], ["C", 0.3333, 0.1667, 0.4272], ["C", 0.5, 0.5, 0.4272], ["C", 0.6667, 0.8333, 0.4272], ["C", 0.5, 1.0, 0.4272], ["C", 0.6667, 0.3333, 0.4272], ["C", 0.8333, 0.6667, 0.4272], ["C", 0.8333, 0.1667, 0.4272], ["Si", 1.0, 0.5, 0.3851], ["Si", 0.1667, 0.8333, 0.3851], ["Si", 0.0, 0.0, 0.3851], ["Si", 0.1667, 0.3333, 0.3851], ["Si", 0.3333, 0.6667, 0.3851], ["Si", 0.3333, 0.1667, 0.3851], ["Si", 0.5, 0.5, 0.3851], ["Si", 0.6667, 0.8333, 0.3851], ["Si", 0.5, 1.0, 0.3851], ["Si", 0.6667, 0.3333, 0.3851], ["Si", 0.8333, 0.6667, 0.3851], ["Si", 0.8333, 0.1667, 0.3851], ["C", 0.1667, 0.6667, 0.3711], ["C", 0.3333, 0.0, 0.3711], ["C", 0.1667, 0.1667, 0.3711], ["C", 0.3333, 0.5, 0.3711], ["C", 0.5, 0.8333, 0.3711], ["C", 0.5, 0.3333, 0.3711], ["C", 0.6667, 0.6667, 0.3711], ["C", 0.8333, 0.0, 0.3711], ["C", 0.6667, 0.1667, 0.3711], ["C", 0.8333, 0.5, 0.3711], ["C", 0.0, 0.8333, 0.3711], ["C", 0.0, 0.3333, 0.3711], ["H", 0.1667, 0.6667, 0.3473], ["H", 0.3333, 0.0, 0.3473], ["H", 0.1667, 0.1667, 0.3473], ["H", 0.3333, 0.5, 0.3473], ["H", 0.5, 0.8333, 0.3473], ["H", 0.5, 0.3333, 0.3473], ["H", 0.6667, 0.6667, 0.3473], ["H", 0.8333, 0.0, 0.3473], ["H", 0.6667, 0.1667, 0.3473], ["H", 0.8333, 0.5, 0.3473], ["H", 0.0, 0.8333, 0.3473], ["H", 0.0, 0.3333, 0.3473], ["Si", 0.0002, 0.4973, 0.9977], ["Si", 0.1652, 0.8319, 0.9996], ["Si", 0.0005, 0.9983, 0.0005], ["Si", 0.1652, 0.3307, 0.0003], ["Si", 0.3312, 0.6641, 0.001], ["Si", 0.3288, 0.1663, 0.0007], ["Si", 0.501, 0.4991, 0.9976], ["Si", 0.665, 0.8316, 0.9993], ["Si", 0.4968, 0.9969, 0.0001], ["Si", 0.6678, 0.3328, 0.9989], ["Si", 0.8334, 0.6668, 0.0006], ["Si", 0.8338, 0.1651, 0.0017], ["C", 0.1655, 0.6648, 0.0137], ["C", 0.3326, 0.0, 0.0139], ["C", 0.1644, 0.1646, 0.0148], ["C", 0.3344, 0.4998, 0.0133], ["C", 0.4985, 0.8315, 0.0132], ["C", 0.4992, 0.3318, 0.0131], ["C", 0.6659, 0.6664, 0.0134], ["C", 0.8327, 0.9978, 0.014], ["C", 0.6648, 0.1635, 0.0134], ["C", 0.8342, 0.4998, 0.0132], ["C", 0.9999, 0.8324, 0.0143], ["C", 0.9987, 0.3321, 0.0145], ["Si", 0.1657, 0.6657, 0.0557], ["Si", 0.3333, 0.0001, 0.0559], ["Si", 0.1661, 0.1662, 0.0563], ["Si", 0.3339, 0.5001, 0.0556], ["Si", 0.4996, 0.8328, 0.0558], ["Si", 0.5001, 0.3333, 0.0553], ["Si", 0.6662, 0.6664, 0.0555], ["Si", 0.8335, 0.9995, 0.056], ["Si", 0.6659, 0.1661, 0.0558], ["Si", 0.8337, 0.4998, 0.0554], ["Si", 0.0001, 0.8331, 0.0561], ["Si", 0.9998, 0.3335, 0.056], ["C", 0.1667, 0.5, 0.0698], ["C", 0.3333, 0.8333, 0.0698], ["C", 0.1667, 1.0, 0.0698], ["C", 0.3333, 0.3333, 0.0698], ["C", 0.5, 0.6667, 0.0698], ["C", 0.5, 0.1667, 0.0698], ["C", 0.6667, 0.5, 0.0698], ["C", 0.8333, 0.8333, 0.0698], ["C", 0.6667, 1.0, 0.0698], ["C", 0.8333, 0.3333, 0.0698], ["C", 0.0, 0.6667, 0.0698], ["C", 0.0, 0.1667, 0.0698], ["Si", 0.1667, 0.5, 0.1119], ["Si", 0.3333, 0.8333, 0.1119], ["Si", 0.1667, 1.0, 0.1119], ["Si", 0.3333, 0.3333, 0.1119], ["Si", 0.5, 0.6667, 0.1119], ["Si", 0.5, 0.1667, 0.1119], ["Si", 0.6667, 0.5, 0.1119], ["Si", 0.8333, 0.8333, 0.1119], ["Si", 0.6667, 1.0, 0.1119], ["Si", 0.8333, 0.3333, 0.1119], ["Si", 0.0, 0.6667, 0.1119], ["Si", 0.0, 0.1667, 0.1119], ["C", 0.1667, 0.6667, 0.1259], ["C", 0.3333, 0.0, 0.1259], ["C", 0.1667, 0.1667, 0.1259], ["C", 0.3333, 0.5, 0.1259], ["C", 0.5, 0.8333, 0.1259], ["C", 0.5, 0.3333, 0.1259], ["C", 0.6667, 0.6667, 0.1259], ["C", 0.8333, 0.0, 0.1259], ["C", 0.6667, 0.1667, 0.1259], ["C", 0.8333, 0.5, 0.1259], ["C", 0.0, 0.8333, 0.1259], ["C", 0.0, 0.3333, 0.1259], ["Si", 0.1667, 0.6667, 0.1678], ["Si", 0.3333, 0.0, 0.1678], ["Si", 0.1667, 0.1667, 0.1678], ["Si", 0.3333, 0.5, 0.1678], ["Si", 0.5, 0.8333, 0.1678], ["Si", 0.5, 0.3333, 0.1678], ["Si", 0.6667, 0.6667, 0.1678], ["Si", 0.8333, 0.0, 0.1678], ["Si", 0.6667, 0.1667, 0.1678], ["Si", 0.8333, 0.5, 0.1678], ["Si", 0.0, 0.8333, 0.1678], ["Si", 0.0, 0.3333, 0.1678], ["C", 1.0, 0.5, 0.1817], ["C", 0.1667, 0.8333, 0.1817], ["C", 0.0, 0.0, 0.1817], ["C", 0.1667, 0.3333, 0.1817], ["C", 0.3333, 0.6667, 0.1817], ["C", 0.3333, 0.1667, 0.1817], ["C", 0.5, 0.5, 0.1817], ["C", 0.6667, 0.8333, 0.1817], ["C", 0.5, 1.0, 0.1817], ["C", 0.6667, 0.3333, 0.1817], ["C", 0.8333, 0.6667, 0.1817], ["C", 0.8333, 0.1667, 0.1817], ["Si", 1.0, 0.5, 0.2238], ["Si", 0.1667, 0.8333, 0.2238], ["Si", 0.0, 0.0, 0.2238], ["Si", 0.1667, 0.3333, 0.2238], ["Si", 0.3333, 0.6667, 0.2238], ["Si", 0.3333, 0.1667, 0.2238], ["Si", 0.5, 0.5, 0.2238], ["Si", 0.6667, 0.8333, 0.2238], ["Si", 0.5, 1.0, 0.2238], ["Si", 0.6667, 0.3333, 0.2238], ["Si", 0.8333, 0.6667, 0.2238], ["Si", 0.8333, 0.1667, 0.2238], ["C", 0.1667, 0.6667, 0.2378], ["C", 0.3333, 0.0, 0.2378], ["C", 0.1667, 0.1667, 0.2378], ["C", 0.3333, 0.5, 0.2378], ["C", 0.5, 0.8333, 0.2378], ["C", 0.5, 0.3333, 0.2378], ["C", 0.6667, 0.6667, 0.2378], ["C", 0.8333, 0.0, 0.2378], ["C", 0.6667, 0.1667, 0.2378], ["C", 0.8333, 0.5, 0.2378], ["C", 0.0, 0.8333, 0.2378], ["C", 0.0, 0.3333, 0.2378], ["H", 0.1667, 0.6667, 0.2615], ["H", 0.3333, 0.0, 0.2615], ["H", 0.1667, 0.1667, 0.2615], ["H", 0.3333, 0.5, 0.2615], ["H", 0.5, 0.8333, 0.2615], ["H", 0.5, 0.3333, 0.2615], ["H", 0.6667, 0.6667, 0.2615], ["H", 0.8333, 0.0, 0.2615], ["H", 0.6667, 0.1667, 0.2615], ["H", 0.8333, 0.5, 0.2615], ["H", 0.0, 0.8333, 0.2615], ["H", 0.0, 0.3333, 0.2615], ["O", 0.162, 0.6895, 0.6867], ["O", 0.776, 0.8298, 0.7619], ["O", 0.1667, 0.4279, 0.752], ["O", 0.3186, 0.6668, 0.9625], ["Al", 0.3157, 0.8244, 0.9477], ["O", 0.6566, 0.3277, 0.6461], ["O", 0.4533, 0.4363, 0.8765], ["O", 0.6106, 0.025, 0.8767], ["N", 0.8442, 0.3252, 0.749], ["O", 0.0361, 0.634, 0.8678], ["O", 0.8299, 0.2729, 0.9094], ["Mg", 0.6163, 0.8688, 0.902], ["Al", 0.3465, 0.3242, 0.8053], ["O", 0.5174, 0.5037, 0.962], ["Al", 0.0697, 0.0367, 0.7215], ["N", 0.2198, 0.2046, 0.7064], ["Al", 0.8344, 0.3209, 0.9466], ["Mg", 0.8263, 0.3361, 0.6709], ["O", 0.5215, 0.3944, 0.7108], ["Al", 0.3523, 0.5329, 0.8829], ["Mg", 0.1557, 0.5021, 0.671], ["Al", 0.652, 0.9955, 0.668], ["Mg", 0.5865, 0.7073, 0.7874], ["O", 0.9577, 0.8114, 0.8054], ["Al", 0.8333, 0.9993, 0.9488], ["O", 0.3019, 0.5063, 0.7008], ["O", 0.3387, 0.1534, 0.8171], ["O", 0.9944, 0.507, 0.645], ["N", 0.3251, 0.9322, 0.855], ["O", 0.746, 0.5735, 0.7512], ["O", 0.5908, 0.9703, 0.7539], ["O", 0.5039, 0.5076, 0.6476], ["Mg", 0.1771, 0.8147, 0.7204], ["O", 0.807, 0.707, 0.8586], ["N", 0.0003, 0.9966, 0.961], ["N", 0.3422, 0.165, 0.6486], ["O", 0.4736, 0.5121, 0.8129], ["Al", 0.0025, 0.8256, 0.9473], ["Mg", 0.5519, 0.8833, 0.8354], ["Mg", 0.2919, 0.5485, 0.813], ["Mg", 0.9847, 0.1628, 0.6655], ["Al", 0.3193, 0.5954, 0.7364], ["N", 0.944, 0.299, 0.8562], ["O", 0.6532, 0.68, 0.6994], ["Al", 0.4608, 0.1041, 0.8319], ["N", 0.0819, 0.5291, 0.8024], ["O", 0.8149, 0.9771, 0.9106], ["O", 0.8576, 0.5285, 0.6953], ["O", 0.1715, 0.3381, 0.6457], ["Al", 0.4388, 0.0114, 0.888], ["Mg", 0.7144, 0.1469, 0.7791], ["O", 0.1199, 0.1685, 0.9084], ["O", 0.976, 0.8023, 0.9082], ["O", 0.7775, 0.0247, 0.6983], ["O", 0.3143, 0.1635, 0.9635], ["Mg", 0.0308, 0.2902, 0.8983], ["Al", 0.998, 0.6572, 0.6676], ["Al", 0.858, 0.1968, 0.7189], ["Al", 0.7573, 0.2186, 0.8733], ["Al", 0.381, 0.2485, 0.7308], ["Al", 0.1766, 0.4881, 0.9476], ["Al", 0.1483, 0.6892, 0.7769], ["O", 0.7226, 0.49, 0.8995], ["O", 0.6368, 0.161, 0.6903], ["O", 0.4739, 0.9835, 0.9622], ["Al", 0.2355, 0.745, 0.8724], ["O", 0.1568, 0.835, 0.6446], ["O", 0.2431, 0.5881, 0.8563], ["O", 0.8145, 0.1557, 0.6448], ["O", 0.0609, 0.8983, 0.698], ["Al", 0.3403, 0.8306, 0.6682], ["O", 0.1959, 0.3232, 0.8225], ["O", 0.4939, 0.8452, 0.6923], ["N", 0.4956, 0.9889, 0.6448], ["O", 0.8525, 0.6626, 0.6463], ["O", 0.0065, 0.6746, 0.7522], ["Al", 0.5528, 0.3453, 0.8842], ["Al", 0.1838, 0.0008, 0.6674], ["Al", 0.9031, 0.7636, 0.7657], ["O", 0.983, 0.0237, 0.8463], ["O", 0.3429, 0.8355, 0.9079], ["Al", 0.0063, 0.2009, 0.8298], ["O", 0.6585, 0.8468, 0.646], ["Mg", 0.5934, 0.6187, 0.8494], ["N", 0.1634, 0.832, 0.9615], ["Mg", 0.3376, 0.3387, 0.6709], ["O", 0.6057, 0.2531, 0.8557], ["O", 0.4668, 0.1734, 0.9048], ["Al", 0.4977, 0.1447, 0.6639], ["O", 0.0298, 0.0173, 0.6464], ["O", 0.0647, 0.9587, 0.7568], ["O", 0.6745, 0.852, 0.963], ["O", 0.6877, 0.8152, 0.8249], ["O", 0.8439, 0.6788, 0.9636], ["N", 0.9969, 0.3221, 0.6935], ["Mg", 0.6836, 0.5363, 0.6735], ["Mg", 0.2712, 0.0612, 0.7742], ["Mg", 0.924, 0.0305, 0.7719], ["O", 0.3359, 0.2797, 0.7675], ["Al", 0.8539, 0.4986, 0.7356], ["O", 0.5477, 0.0431, 0.808], ["Al", 0.5994, 0.5633, 0.7299], ["O", 0.2495, 0.8751, 0.7918], ["N", 0.6764, 0.3286, 0.9608], ["Al", 0.4272, 0.8776, 0.7774], ["Mg", 0.4949, 0.0133, 0.7195], ["O", 0.4335, 0.7526, 0.8029], ["N", 0.1696, 0.3294, 0.963], ["Mg", 0.6583, 0.8507, 0.7249], ["O", 0.3316, 0.6734, 0.6457], ["Al", 0.165, 0.1749, 0.9461], ["Al", 0.8598, 0.8469, 0.8322], ["Mg", 0.9817, 0.9845, 0.8911], ["Mg", 0.6828, 0.5113, 0.9436], ["N", 0.2949, 0.7459, 0.7485], ["Al", 0.1408, 0.3245, 0.7179], ["O", 0.5051, 0.707, 0.8769], ["O", 0.2133, 0.483, 0.9093], ["Mg", 0.4849, 0.1691, 0.9473], ["O", 0.9818, 0.1372, 0.735], ["N", 0.9124, 0.1815, 0.7951], ["O", 0.4003, 0.0994, 0.7418], ["O", 0.4921, 0.6237, 0.7487], ["N", 0.0047, 0.4787, 0.9595], ["O", 0.3336, 0.979, 0.6884], ["Al", 0.0453, 0.4918, 0.843], ["Mg", 0.5059, 0.6787, 0.6714], ["Al", 0.884, 0.6472, 0.885], ["Al", 0.0026, 0.3634, 0.7757], ["Mg", 0.1607, 0.915, 0.826], ["O", 0.8305, 0.1575, 0.9639]]}, "definitions": "The barrier for holes is the channel's valence edge less the insulator's, and that for electrons is the insulator's conduction edge less the channel's. By our own rule, the glass's valence edge passes over one filled level for every 20 anions, which in oxides usually puts it 0.2 to 0.7 eV under the highest, and with nitrogen can put it further. Its conduction edge passes over up to as many empty levels that are spread over fewer than ten atoms.", "run_times": ["r²SCAN and HSE06 on the channel's crystal (8 atoms): 8 s on 16 vCPUs (Intel Xeon).", "melt, quench and vibrations of the glass with PET-MAD, 6 runs (131 atoms): 2,327 to 3,266 s each on 4 vCPUs (AMD EPYC).", "r²SCAN relaxation of the glass in the DFT code, 6 runs (131 atoms): 96 to 586 s each on 16 vCPUs (AMD EPYC, Intel Xeon).", "levels of the glass in the DFT code, once with HSE06 and twice with dielectric-dependent PBE0, 6 runs (131 atoms): 287 to 531 s each on 16 vCPUs (AMD EPYC, Intel Xeon).", "melt and quench of the insulator on the channel with PET-MAD, 10 runs (299 atoms): 925 to 2,479 s each on 16 vCPUs (AMD EPYC, Intel Xeon).", "r²SCAN relaxation of the stack in the DFT code, 10 runs (395 atoms): 155 to 489 s each on 16 vCPUs (AMD EPYC, Intel Xeon)."]}